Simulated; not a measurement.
{"what": "One H atom of 25 eV hits bare Ru(0001), along the normal, as an ion from a plasma would", "aimed_at": "point 1 of an evenly scattered sequence", "series": "Other records change one of the energy, the projectile, the angle, the aim and the surface.", "method": "Born–Oppenheimer dynamics on r²SCAN forces from plane-wave PAW DFT in VASP, at a cutoff of 400 eV, with the PAW files Ru_sv_GW and H_GW, the Γ point, Gaussian smearing of 0.2 eV and no dipole correction. Our script moved the atoms by velocity Verlet, with a varying time step. The slab was relaxed in r²SCAN, to forces of 0.02 eV/Å, and starts at rest, with no thermal or zero-point motion. The H arrives as a neutral atom with 25 eV far from the surface, and stands for an ion that has been neutralised on its way in. It starts 1.1 Å beyond a bond's length, without spin, which the metal would soon quench, and at the speed that gives the total energy of the spin-polarised atom far away. The atoms at the slab's back are on weak springs, with friction and a mass of at least 16 daltons, so that they take up the shock as a deep solid would. Atoms over 5.3 Å to the side of the first contact have a weaker friction, which takes up what would have spread sideways, unless the projectile has touched them or they're off their sites. Spin-polarised states are tried as atoms come loose, but only for H and for those with two or more unpaired electrons when free, and not always for fast ones, which can be taken out from 1 Å beyond a bond's length. If a trial's state is lower, and the atom or group that gains the moment is loose, that gets the difference back as motion, having been pulled back by too high a state. Otherwise the difference is lost. Whatever comes clear of the slab is taken out of the cell, and its energy is corrected for the rest of its way by calculating it and the slab apart. The run ends 60 fs after the last atom had 1 eV or was on its way out, or at a limit of time or steps. It goes on for up to 510 fs after the hardest collision while a halogen, or a projectile heavier than He, is driven in and most of the energy is potential, since it may then rebound. If a bond has changed, an atom other than H is over 2 Å from its place, or the slab has gained or lost an atom, it's then relaxed with its back held, which is a sudden quench.", "surface": "The slab was cut from the bulk crystal, with 5 atomic layers. The lowest 2 are held at the bulk's places. For this impact it was repeated sideways, to 2.33 times the area. The cell is Ru₁₄₀, over 176 Å², and 8.4 Å thick. Here only 28 atoms count as its back, and the rest are free.", "known_errors": "This is one trajectory, and no yield or mean. The first collision changes smoothly with the aim and the energy, but what leaves and what damage stays can change wholly with a shift of a few tenths of an Å, as a real surface's vibrations would bring. The surface is undamaged, where one under a plasma is soon disordered. The electrons stay in their ground state, so an ion's neutralisation energy and any heating of the electrons are left out. Along the part of its path that lies no more than 1 Å outside the slab, Lindhard and Scharff's formula puts the projectile's loss to them at 2.3 eV (9% of its energy), which is only a rough guide for so slow an atom. For H on a metal the loss to the electrons may well be larger than the loss to the atoms that is calculated here: in simulations with electronic friction, H of 2.76 eV on W(110) gave the atoms only 3 to 16% of its mean loss (Martin-Barrios et al., Phys. Chem. Chem. Phys. 24, 20813 (2022)). The usual cells' sizes and frictions were tested with the learned potential NEP89 and a ZBL repulsion, on 780 impacts of Ar at 25 to 75 eV on 13 surfaces, against cells of about 800 to 1,500 atoms, which for the amorphous ones were wider but no deeper. The projectile's fate was the same in 97%, and the energy that it kept differed by a mean 0.4% of the impact's. Where either cell lost an atom off its top, both lost as many in about 70%. The counts of broken bonds differed by 28% of their mean. This sort of impact hasn't been checked against measurements.", "depths": "Depths count down from the host's top, which is the highest atom of its own elements in the slab at rest, outside any loose molecule, and are negative above that. Bonds are judged by distance.", "first_atoms_near_the_line_of_flight_in_r²SCAN": [{"atom": "Ru", "depth_Å": 0.0, "off_the_line_by_Å": 0.77, "bonded_to": "9 Ru", "its_shortest_bond_Å": 2.57, "Bader_charge_e": -0.06}, {"atom": "Ru", "depth_Å": 2.05, "off_the_line_by_Å": 1.3, "bonded_to": "12 Ru", "its_shortest_bond_Å": 2.57, "Bader_charge_e": 0.07}, {"atom": "Ru", "depth_Å": 2.05, "off_the_line_by_Å": 1.39, "bonded_to": "12 Ru", "its_shortest_bond_Å": 2.57, "Bader_charge_e": 0.07}, {"atom": "Ru", "depth_Å": 4.2, "off_the_line_by_Å": 0.77, "bonded_to": "12 Ru", "its_shortest_bond_Å": 2.65, "Bader_charge_e": -0.01}], "outcome_in_r²SCAN": "The H is reflected, and keeps 23.89 eV (95.6% of its energy). Nothing else leaves within 77 fs. No bond is left broken or new.", "the_trajectory_in_r²SCAN": {"fs": 77, "steps": 123, "the_projectile's_greatest_depth_Å": 1.25, "its_closest_approaches_Å": {"Ru": 0.83}, "what_came_clear": [{"what": "H", "through": "the top", "clear_after_fs": 14, "kinetic_energy_far_away_eV": 23.89, "degrees_from_the_normal": 20, "turned_by_degrees": 160, "cost_of_the_rest_of_its_way_when_taken_out_eV": 0.88}], "greatest_kinetic_energy_of_one_of_the_slab's_atoms_eV": {"Ru": {"in_the_trajectory": 0.73, "from_a_head-on_collision_of_two_free_atoms": 0.98}}, "where_the_energy_is_at_the_end_eV": {"the_motion_of_all_that_left": 23.89, "the_motion_of_all_that_stayed": 0.51, "potential_energy": 0.53, "taken_up_by_friction": 0.01, "lost_by_the_total's_error": 0.06}, "some_steps": {"columns": ["fs", "the projectile's depth, Å", "its kinetic energy, eV", "its nearest atom, Å", "the slab's kinetic energy, eV", "the potential energy, eV"], "rows": [[0.1, -2.71, 25.47, "Ru 2.82", 0.0, -0.47], [1.0, -2.08, 26.67, "Ru 2.22", 0.0, -1.68], [1.9, -1.45, 27.56, "Ru 1.64", 0.0, -2.58], [2.8, -0.82, 23.24, "Ru 1.13", 0.0, 1.72], [3.8, -0.25, 19.21, "Ru 1.01", 0.11, 5.67], [4.8, 0.16, 25.92, "Ru 1.48", 0.19, -1.15], [5.7, 0.55, 25.61, "Ru 1.41", 0.2, -0.84], [6.6, 0.95, 24.16, "Ru 1.29", 0.21, 0.56], [7.7, 1.25, 6.4, "Ru 0.83", 0.4, 18.39], [7.8, 1.22, 7.92, "Ru 0.85", 0.52, 16.67], [9.8, 0.12, 22.3, "Ru 1.17", 0.95, 1.71], [11.7, -1.06, 26.48, "Ru 1.60", 1.01, -2.55], [13.5, -2.25, 25.08, "Ru 2.67", 0.98, -1.13], [59.4, null, null, null, 0.3, 0.75]]}}, "the_hardest_collision": {"about": "The step with the greatest force on the projectile, before anything had left. Its potential energy counts from the slab at rest and the projectile far away, and is a single point in each method on r²SCAN's structures. ", "fs": 7.7, "depth_Å": 1.25, "nearest_atom": "Ru", "distance_Å": 0.83, "r²SCAN_force_eV_per_Å": 104.0, "the_projectile's_kinetic_energy_eV": 6.4, "potential_energy_eV": {"r²SCAN": 18.39, "r²SCAN+rVV10": 18.37, "PBEsol": 18.37, "RPBE": 18.79}, "the_methods'_spread": "0.42 eV, which is 2% of the impact's energy"}, "starting_structure": {"about": "36 atoms at and beneath the first contact, relaxed in r²SCAN. All places are in Cartesian Å, with x and y from the aim, and z from the host's top. The line of flight crosses x = y = 0 at z = 2.00.", "cell": [[9.343, -10.788, 0.0], [14.014, 2.697, 0.0], [0.0, 0.0, 22.4]], "atoms": ["Ru -0.77 -0.04 0.00", "Ru 1.57 1.30 0.00", "Ru 1.57 -1.39 0.00", "Ru -0.77 2.65 0.00", "Ru -0.77 -2.74 0.00", "Ru -3.10 1.30 0.00", "Ru -3.10 -1.39 0.00", "Ru 3.90 -0.04 0.00", "Ru 1.57 4.00 0.00", "Ru 1.57 -4.09 0.00", "Ru 3.90 2.65 0.00", "Ru 3.90 -2.74 0.00", "Ru -3.10 4.00 0.00", "Ru -3.10 -4.09 0.00", "Ru -0.77 5.35 0.00", "Ru 0.01 1.30 -2.05", "Ru 0.01 -1.39 -2.05", "Ru -2.33 -0.04 -2.05", "Ru 2.35 -0.04 -2.05", "Ru -2.33 2.65 -2.05", "Ru 2.35 2.65 -2.05", "Ru -2.33 -2.74 -2.05", "Ru 2.35 -2.74 -2.05", "Ru 0.01 4.00 -2.05", "Ru 0.01 -4.09 -2.05", "Ru -4.66 1.30 -2.05", "Ru 4.68 1.30 -2.05", "Ru -4.66 -1.39 -2.05", "Ru 4.68 -1.39 -2.05", "Ru -0.77 -0.04 -4.20", "Ru 1.57 1.30 -4.20", "Ru 1.57 -1.39 -4.20", "Ru -0.77 2.65 -4.20", "Ru -0.77 -2.74 -4.20", "Ru -3.10 1.30 -4.20", "Ru -3.10 -1.39 -4.20"]}, "run_times": ["a relaxation in VASP, with no result: 5,925 s on 32 vCPUs (AMD EPYC).", "r²SCAN relaxation in VASP (140 atoms): 9,055 s on 32 vCPUs (Intel Xeon).", "single points of a free atom or molecule in VASP, in several spin states (r²SCAN) (1 atoms): 30 s on 16 vCPUs (AMD EPYC).", "a leg of a r²SCAN trajectory in VASP, 3 runs (141 atoms): 12,102 to 12,363 s each on 32 vCPUs (AMD EPYC, Intel Xeon).", "single points in VASP (r²SCAN, r²SCAN+rVV10, PBEsol, RPBE), 2 runs (140 to 141 atoms): 2,147 to 3,000 s each on 32 vCPUs (AMD EPYC).", "single points of a free atom or molecule in VASP, in several spin states (r²SCAN, r²SCAN+rVV10, PBEsol, RPBE) (1 atoms): 65 s on 16 vCPUs (AMD EPYC).", "r²SCAN single point in VASP, with Bader's charges by critic2 (140 atoms): 2,023 s on 32 vCPUs (AMD EPYC)."]}